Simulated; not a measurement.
{"formula": "HoAsO4", "space_group": "I4_1/amd", "property": "dielectric response", "method": {"name": "r²SCAN perturbation theory, at 0 K", "program": "our DFT code", "known_error": "In our tests against measurements, in r²SCAN, electronic permittivities of main-group and closed-shell compounds were typically 4% too high (65 crystals), and static ones under 20 were 4% off (85, mostly measured at room temperature); in oxides with 4f in the core, three electronic ones were within 7% and four static ones under 30 were 1 to 22% off."}, "notes": ["The indices and the reflectance, at normal incidence, hold well below the gap and above the vibrations, and the polarisability is by Clausius and Mossotti's relation. A single permittivity is a mean over directions, and the single index and the reflectance follow from the mean electronic permittivity. The principal indices are listed lowest first, and the birefringence is their spread.", "Tensors have x along a and y in the plane of a and b, and a Born tensor is that of the atom at its site's listed position, with a row for each direction of the field.", "The listed frequencies are harmonic, at Γ and transverse, with each degenerate set given once. Stability away from Γ wasn't calculated.", "The remaining notes are on the crystal's structure and ground state.", "Ho is calculated as trivalent, with its 4f electrons held in the core, so their moment and levels are left out. Its PAW file is pslibrary's, regenerated with an added f projector that was set by agreement with VASP.", "The gap in r²SCAN is usually too narrow, but the 4f levels that are left out, above all Pr's and Tb's, can really lie inside a wide gap, and make the real one narrower still."], "caution": "The crystal's structure or ground state is in some doubt; see the notes after the results.", "structure": {"origin_choice": 2, "cell": {"a": 7.027, "c": 6.264}, "sites": [["Ho", "4a", 0, 0.75, 0.125], ["As", "4b", 0, 0.25, 0.375], ["O", "16h", 0, 0.068, 0.1995]], "relaxed_in": "r²SCAN", "starting_structure": "a calculated one from the Materials Project"}, "values": {"static_permittivity": 9.22, "electronic_permittivity": 3.36, "ionic_permittivity": 5.86, "refractive_index": 1.83, "principal_refractive_indices": [1.793, 1.793, 1.908], "birefringence": 0.115, "reflectance_below_the_gap": 0.086, "electronic_polarisability_Å3_per_formula_unit": 8.12, "static_permittivity_tensor": [[8.75, 0, 0], [0, 8.75, 0], [0, 0, 10.1]], "electronic_permittivity_tensor": [[3.21, 0, 0], [0, 3.21, 0], [0, 0, 3.64]], "born_charges_e": [{"site": "Ho", "mean": 4.03, "tensor": [[3.96, 0, 0], [0, 3.96, 0], [0, 0, 4.18]]}, {"site": "As", "mean": 3.62, "tensor": [[3.34, 0, 0], [0, 3.34, 0], [0, 0, 4.18]]}, {"site": "O", "mean": -1.91, "tensor": [[-1.07, 0, 0], [0, -2.58, -0.5], [0, -0.42, -2.09]]}], "infrared_active_frequencies_cm-1": [181, 230, 306, 332, 447, 794, 856], "permittivity_that_each_adds": [2.19, 1.56, 0.01, 0.93, 0.4, 0.56, 0.2], "other_optical_frequencies_cm-1": [93, 114, 131, 158, 203, 228, 245, 245, 341, 402, 430, 490, 502, 827, 878, 881, 893], "highest_polar_longitudinal_frequency_cm-1": 940}, "measured": ["The measured highest Raman-active phonon that isn't an LO mode is 895 cm⁻¹, the highest Raman-active mode, at room temperature, by Raman scattering, on a single crystal (Barros de Oliveira, thesis, 2012).", "A measured frequency includes anharmonicity, which a harmonic one leaves out, and a mode that the measurement doesn't see can lie higher."], "ground_state": {"method": "r²SCAN", "program": "our DFT code", "energy_above_hull_meV_per_atom": 0, "magnetic_order_without_4f_moments": "none"}, "notes_on_the_results": {"notes": ["Of the 5.86 that the ions add to the mean permittivity, 2.19 comes from the vibration at 181 cm⁻¹ (kinetic energy 44% Ho, 29% O and 27% As), 1.56 from that at 230 cm⁻¹ (44% Ho, 38% O and 18% As) and 0.93 from that at 332 cm⁻¹ (83% O and 17% As). The polar vibrations' mean frequency, weighted by what each adds and taken over inverse squares, is 233 cm⁻¹.", "The lowest optical vibration's kinetic energy is 100% O, and the highest one's 100% O.", "The structure's symmetry forbids piezoelectricity.", "The remaining notes are on the crystal's structure and ground state.", "Only estimates put some other structures of this formula higher, so one may still be lower. They rest partly on a stored DFT result in our DFT code's r²SCAN+rVV10, shifted by a fit to the scale of our DFT code's r²SCAN, and partly on a structure that a learned potential relaxed, and DFT didn't."]}, "run_times": {"this_property": ["Our DFT code, r²SCAN DFPT Γ-point phonons, permittivity and Born charges with their ground state (12 atoms, 4×4×4 k-mesh, 4×4×4 k-mesh for the field's response in a reduced basis, 8×8×8 k-mesh for the sum of the electric susceptibility): 3.0 min on 16 vCPUs (AMD EPYC)."]}}